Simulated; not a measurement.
{"series": "4 layers of MoS₂", "what_changes": "the stacking", "about": "These values are gathered from the members' own records, and the series may have further members that aren't given here. A pair of members is compared in the methods that have both. The methods disagree on it if two put it in opposite orders, each by more than any stated margin, and it's otherwise too close to tell if one is within that margin. Signs are counted likewise. A percentage is null where the mean size is within the margin. Agreement between methods doesn't show that they're right.", "quantities": [{"quantity": "the potential's step, in mV", "methods_and_checks": ["Plane-wave PAW DFT in VASP, for free-standing layers with static nuclei, each in its method's own structure. Any values in HSE06 or the RPA are instead single points on the r²SCAN+rVV10 structures. Each layer's type of structure is assumed, and it may never have been made in that form. A stacking's letters are its planes' sites from the bottom, with capitals for the anions and a space between layers. A step is the electrostatic potential in the vacuum above less that below. r²SCAN+rVV10's steps are 10% off measured ones in bilayers and 20% in thicker stacks, for BN and dichalcogenides. It puts MoS₂'s above those of WS₂, MoSe₂ and WSe₂, where the one study of all four puts it lowest. Binding energies and gaps weren't checked against measurements. "], "members": [{"member": "AbA BaB AbA BaB", "r²SCAN+rVV10": 0.0, "LDA": 0.0, "HSE06-D3(BJ)": 0.0}, {"member": "AbA BaB AcA CaC", "r²SCAN+rVV10": -56.6, "LDA": -82.9, "HSE06-D3(BJ)": -51.8}, {"member": "AbA BcB AbA BaB", "r²SCAN+rVV10": 0.9, "LDA": -1.0, "HSE06-D3(BJ)": 0.8}, {"member": "AbA BcB AbA BcB", "r²SCAN+rVV10": -54.4, "LDA": -84.9, "HSE06-D3(BJ)": -49.6}, {"member": "AbA BcB CaC AbA", "r²SCAN+rVV10": -166.9, "LDA": -250.9, "HSE06-D3(BJ)": -152.8}, {"member": "AbA BcB CaC AcA", "r²SCAN+rVV10": -112.0, "LDA": -167.1, "HSE06-D3(BJ)": -102.6}, {"member": "AbA BcB CaC BcB", "r²SCAN+rVV10": -56.0, "LDA": -82.9, "HSE06-D3(BJ)": -51.3}, {"member": "AbA BcB CbC AcA", "r²SCAN+rVV10": 0.0, "LDA": 0.0, "HSE06-D3(BJ)": 0.0}, {"member": "AbA BcB CbC BaB", "r²SCAN+rVV10": -111.2, "LDA": -167.3, "HSE06-D3(BJ)": -101.6}, {"member": "AbA BcB CbC BcB", "r²SCAN+rVV10": -55.8, "LDA": -83.8, "HSE06-D3(BJ)": -51.1}, {"member": "AbA CaC AbA BaB", "r²SCAN+rVV10": -0.7, "LDA": 0.7, "HSE06-D3(BJ)": -1.0}, {"member": "AbA CaC AbA BcB", "r²SCAN+rVV10": -55.8, "LDA": -82.9, "HSE06-D3(BJ)": -51.2}, {"member": "AbA CaC AcA CaC", "r²SCAN+rVV10": 55.9, "LDA": 83.5, "HSE06-D3(BJ)": 51.0}, {"member": "AbA CaC AcA CbC", "r²SCAN+rVV10": 0.0, "LDA": 0.0, "HSE06-D3(BJ)": 0.0}, {"member": "AbA CaC BcB CbC", "r²SCAN+rVV10": 111.9, "LDA": 166.7, "HSE06-D3(BJ)": 102.4}], "agreement": {"margin": 2.0, "all methods": {"on_each_member's_sign": {"agree": 10, "disagree": 0, "too_close_to_tell": 5}, "on_each_pair's_order": {"agree": 84, "disagree": 0, "too_close_to_tell": 21}}, "LDA against r²SCAN+rVV10": {"on_each_member's_sign": {"agree": 10, "disagree": 0, "too_close_to_tell": 5}, "on_each_pair's_order": {"agree": 84, "disagree": 0, "too_close_to_tell": 21}, "mean_difference": -16.8, "mean_absolute_difference_as_percent_of_the_mean_size": 50.1, "mean_absolute_difference_in_changes_between_members_as_percent_of_their_mean_size": 50.0}, "HSE06-D3(BJ) against r²SCAN+rVV10": {"on_each_member's_sign": {"agree": 10, "disagree": 0, "too_close_to_tell": 5}, "on_each_pair's_order": {"agree": 85, "disagree": 0, "too_close_to_tell": 20}, "mean_difference": 2.79, "mean_absolute_difference_as_percent_of_the_mean_size": 8.5, "mean_absolute_difference_in_changes_between_members_as_percent_of_their_mean_size": 8.5}}}, {"quantity": "the binding energy per interface, in meV/Å²"}, {"quantity": "the gap, in eV", "methods_and_checks": ["Plane-wave PAW DFT in VASP, for free-standing layers with static nuclei, each in its method's own structure. Any values in HSE06 or the RPA are instead single points on the r²SCAN+rVV10 structures. Each layer's type of structure is assumed, and it may never have been made in that form. A stacking's letters are its planes' sites from the bottom, with capitals for the anions and a space between layers. A step is the electrostatic potential in the vacuum above less that below. r²SCAN+rVV10's steps are 10% off measured ones in bilayers and 20% in thicker stacks, for BN and dichalcogenides. It puts MoS₂'s above those of WS₂, MoSe₂ and WSe₂, where the one study of all four puts it lowest. Binding energies and gaps weren't checked against measurements. "], "members": [{"member": "AbA BaB AbA BaB", "r²SCAN+rVV10": 1.151, "LDA": 0.858, "HSE06": 1.58}, {"member": "AbA BaB AcA CaC", "r²SCAN+rVV10": 1.128, "LDA": 0.841, "HSE06": 1.539}, {"member": "AbA BcB AbA BaB", "r²SCAN+rVV10": 1.129, "LDA": 0.84, "HSE06": 1.539}, {"member": "AbA BcB AbA BcB", "r²SCAN+rVV10": 1.121, "LDA": 0.859, "HSE06": 1.532}, {"member": "AbA BcB CaC AbA", "r²SCAN+rVV10": 1.061, "LDA": 0.82, "HSE06": 1.478}, {"member": "AbA BcB CaC AcA", "r²SCAN+rVV10": 1.077, "LDA": 0.844, "HSE06": 1.492}, {"member": "AbA BcB CaC BcB", "r²SCAN+rVV10": 1.078, "LDA": 0.841, "HSE06": 1.493}, {"member": "AbA BcB CbC AcA", "r²SCAN+rVV10": 1.119, "LDA": 0.861, "HSE06": 1.532}, {"member": "AbA BcB CbC BaB", "r²SCAN+rVV10": 1.107, "LDA": 0.854, "HSE06": 1.52}, {"member": "AbA BcB CbC BcB", "r²SCAN+rVV10": 1.119, "LDA": 0.858, "HSE06": 1.532}, {"member": "AbA CaC AbA BaB", "r²SCAN+rVV10": 1.121, "LDA": 0.861, "HSE06": 1.532}, {"member": "AbA CaC AbA BcB", "r²SCAN+rVV10": 1.108, "LDA": 0.848, "HSE06": 1.52}, {"member": "AbA CaC AcA CaC", "r²SCAN+rVV10": 1.151, "LDA": 0.849, "HSE06": 1.567}, {"member": "AbA CaC AcA CbC", "r²SCAN+rVV10": 1.149, "LDA": 0.857, "HSE06": 1.558}, {"member": "AbA CaC BcB CbC", "r²SCAN+rVV10": 1.112, "LDA": 0.818, "HSE06": 1.525}], "agreement": {"margin": 0.01, "all methods": {"on_each_member's_sign": {"agree": 15, "disagree": 0}, "on_each_pair's_order": {"agree": 16, "disagree": 7, "too_close_to_tell": 82}}, "LDA against r²SCAN+rVV10": {"on_each_member's_sign": {"agree": 15, "disagree": 0}, "on_each_pair's_order": {"agree": 38, "disagree": 6, "too_close_to_tell": 61}, "mean_difference": -0.268, "mean_absolute_difference_as_percent_of_the_mean_size": 24.0, "mean_absolute_difference_in_changes_between_members_as_percent_of_their_mean_size": 87.0}, "HSE06 against r²SCAN+rVV10": {"on_each_member's_sign": {"agree": 15, "disagree": 0}, "on_each_pair's_order": {"agree": 79, "disagree": 0, "too_close_to_tell": 26}, "mean_difference": 0.414, "mean_absolute_difference_as_percent_of_the_mean_size": 37.1, "mean_absolute_difference_in_changes_between_members_as_percent_of_their_mean_size": 14.8}}}]}